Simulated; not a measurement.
{"formula": "Ta(PO4)2", "space_group": "Pnma", "property": "orbital make-up of the electronic states", "method": {"name": "r²SCAN, with Löwdin's projections of the states", "program": "our DFT code", "known_error": "In our tests on 61 crystals, our DFT code and VASP agreed within 0.05 eV on a centre and 1 point on a share nine times in ten, but another choice of orbitals often changes a share by 10 to 60% of itself, and typically moves a centre by 0.1 eV, or by 0.3 for an early metal's d and 0.7 for a metal's p."}, "notes": ["Our DFT code projects the states on free atoms' orbitals, made orthogonal by Löwdin's method, and our own script averages over energy, so counts and shares are approximate.", "A shell's centre is the mean energy of the middle 80% of its filled states, over all its element's atoms, and its marks are the means around their 10% and 90% points. Its count includes its share of the bonds, so a formally empty shell has one too.", "What a shell has below the lowest energy that is counted, as in the 2s bands of N, O and F, is left out, so its count can be short.", "Energies are from the valence-band top, and states are counted down to −12 eV. A shell may have gaps between its marks, so its centre is a mean and needn't be a level. Weight in a distant band can pull a mark far out, and the centre too.", "The shares of the highest filled and the lowest empty state are means over any states that are degenerate with them. Those within 0.3 eV can differ, since a flatter band nearby can outweigh that state.", "The rest of the states lies in shells that aren't named, such as most elements' outer s, or in no orbital, as between the atoms. Most metals' empty p shells aren't projected on, so their neighbours' counts and shares take in part of that weight.", "These states are calculated without spin–orbit coupling, which would split Ta 5d.", "The remaining notes are on the crystal's structure and ground state.", "Where the moments lie on non-metals, the gap in r²SCAN can be far narrower than a hybrid functional's.", "r²SCAN can choose the wrong magnetic order, or give one to a crystal that really has none."], "caution": "The crystal's structure or ground state is in some doubt; see the notes after the results.", "structure": {"cell": {"a": 15.151, "b": 5.256, "c": 7.567}, "sites": [["Ta", "4c", 0.1168, 0.25, 0.1563], ["P", "4c", 0.0111, 0.25, 0.7601], ["P", "4c", 0.3057, 0.25, 0.4041], ["O", "4c", 0.0324, 0.25, 0.9607], ["O", "4c", 0.0922, 0.25, 0.6484], ["O", "4c", 0.2114, 0.25, 0.3281], ["O", "4c", 0.3757, 0.25, 0.2569], ["O", "8d", 0.0501, 0.5168, 0.2711], ["O", "8d", 0.1841, 0.512, 1.0179]], "relaxed_in": "r²SCAN", "starting_structure": "a calculated one from the Alexandria database"}, "values": {"filled_shells": {"Ta 5d": {"electrons_per_atom": 2.3, "centre_eV": -4.98, "lower_mark_eV": -8.7, "upper_mark_eV": -2.1}, "P 3p": {"electrons_per_atom": 1.0, "centre_eV": -5.29, "lower_mark_eV": -7.5, "upper_mark_eV": -2.2}, "O 2p": {"electrons_per_atom": 4.9, "centre_eV": -3.1, "lower_mark_eV": -7.0, "upper_mark_eV": -0.7}}, "shares_within_0.3_eV_of_the_valence_band_top_percent": {"O 2p": 95, "P 3p": 2, "Ta 5d": 1, "the rest": 2}, "shares_within_0.3_eV_of_the_conduction_band_bottom_percent": {"O 2p": 95, "P 3p": 2, "Ta 5d": 1, "the rest": 2}, "shares_of_the_highest_filled_state_percent": {"O 2p": 94, "P 3p": 2, "Ta 5d": 1, "the rest": 3}, "shares_of_the_lowest_empty_state_percent": {"O 2p": 95, "P 3p": 2, "Ta 5d": 1, "the rest": 2}, "other_spins_edge_below_the_valence_band_top_eV": 0.35, "other_spins_edge_above_the_conduction_band_bottom_eV": 3.49, "top_and_bottom_have_opposite_spins": false}, "ground_state": {"method": "r²SCAN", "program": "our DFT code", "energy_above_hull_meV_per_atom": 106, "magnetic_order": "ferromagnetic", "kind_of_order_is_decided_in_this_method": false}, "notes_on_the_results": {"notes": ["The remaining notes are on the crystal's structure and ground state.", "The magnetic order is undecided, since the lowest states are too close to rank with confidence."]}, "run_times": {"this_property": ["Our DFT code, r²SCAN single point with density of states (44 atoms, 72 k-points, 352-point k-mesh for the density of states, spin-polarised): 4.2 min on 16 vCPUs (Intel Xeon)."]}}